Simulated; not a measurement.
{"formula": "Si3N4", "space_group": "Fd-3m", "property": "sound speeds, the Debye temperature, and rough estimates of the thermal conductivity", "method": {"name": "Christoffel's equation for sound, starting from the crystal as relaxed in revTPSS", "program": "VASP 6.6.1", "run_in": "revTPSS", "by_quantity": ["Debye temperature, longitudinal speed of sound, transverse speed of sound: revTPSS, from the elastic constants"], "in_general": "The elastic constants, from strained cells in the ground state's own method, give the speeds and the Debye temperature. Cahill's model gives the conductivity of a glass, and Slack's formula a rough one for the crystal, with no scattering calculated and the anharmonicity guessed from Poisson's ratio. In our test on 51 measured crystals, with r²SCAN's elastic constants, Slack's was typically off by a factor of 2.6, either way. The ground state's own program gives the stresses. Our own scripts fit the elastic constants to them, and apply the published formulas."}, "values": {"longitudinal_sound_speed_of_a_polycrystal_in_km/s": 12.73, "shear_sound_speed_of_a_polycrystal_in_km/s": 7.99, "Debye_mean_of_the_sound_speeds_in_km/s": 8.7, "highest_sound_speed_in_any_direction_in_km/s": 13.73, "lowest_sound_speed_in_any_direction_in_km/s": 6.53, "acoustic_impedance_of_a_polycrystal_in_MRayl": 50.9, "Debye_temperature_from_the_elastic_constants_in_K": 1279, "least_lattice_thermal_conductivity_at_300_K_by_Cahill's_model_in_W/(m_K)": 1.83, "lattice_thermal_conductivity_at_300_K_by_Slack's_formula_in_W/(m_K)": 113.1}, "structure": {"origin_choice": 2, "cell": {"a": 7.754}, "sites": [["Si", "8a", 0.125, 0.125, 0.125], ["Si", "16d", 0.5, 0.5, 0.5], ["N", "32e", 0.2574, 0.2574, 0.2574]], "relaxed_in": "revTPSS", "starting_structure": "a calculated one from the Open Quantum Materials Database"}, "notes_on_the_results": {"notes": ["Sound, from the elastic constants by VASP's revTPSS: in a polycrystal 12.73 km/s lengthwise and 7.99 in shear, from a bulk modulus of 308 GPa, a shear modulus of 255 GPa and a density of 4.00 g/cm³. Its acoustic impedance is 50.9 MRayl.", "The three waves' speeds in km/s are 11.57, 9.14 and 9.14 along a. Over all directions they range from 6.53 to 13.73.", "Debye temperature: 1279 K, from a mean speed of 8.70 km/s, which is over the single crystal's directions and weights the slowest waves most.", "Cahill's model gives 1.83 W/(m K) at 300 K for the conductivity that its lattice would have as a glass, which is roughly the least that it could have.", "Slack's formula gives 110 W/(m K) at 300 K, for 14 atoms in the primitive cell and a Grüneisen parameter of 1.20, which is only guessed from Poisson's ratio, 0.18. No scattering of phonons was calculated."]}, "run_times": {"this_calculation": ["The learned potential PET-OMat, finite-difference Hessian to precondition DFT's relaxation, 2 runs (14 atoms): 12 to 13 s each on 4 vCPUs (AMD EPYC).", "VASP, revTPSS relaxation in a fixed cell for the elastic constants, 2 runs (14 atoms, 6×6×6 k-mesh, 3 steps): 1.7 to 1.9 min each on 16 vCPUs (Intel Xeon).", "Together these used 59 vCPU-minutes."]}}